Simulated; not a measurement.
{"formula": "NaBi3O4Br2", "space_group": "Amm2", "property": "orbital make-up of the electronic states", "method": {"name": "r²SCAN, with Löwdin's projections of the states", "program": "our DFT code", "known_error": "In our tests on 61 crystals, our DFT code and VASP agreed within 0.05 eV on a centre and 1 point on a share nine times in ten, but another choice of orbitals often changes a share by 10 to 60% of itself, and typically moves a centre by 0.1 eV, or by 0.3 for an early metal's d and 0.7 for a metal's p."}, "notes": ["Our DFT code projects the states on free atoms' orbitals, made orthogonal by Löwdin's method, and our own script averages over energy, so counts and shares are approximate.", "A shell's centre is the mean energy of the middle 80% of its filled states, over all its element's atoms, and its marks are the means around their 10% and 90% points. Its count includes its share of the bonds, so a formally empty shell has one too.", "What a shell has below the lowest energy that is counted, as in the 2s bands of N, O and F, is left out, so its count can be short.", "Energies are from the valence-band top, and states are counted down to −12 eV, or −17 for Bi 6s. A shell may have gaps between its marks, so its centre is a mean and needn't be a level. Weight in a distant band can pull a mark far out, and the centre too.", "The shares of the highest filled and the lowest empty state are means over any states that are degenerate with them. Those within 0.3 eV can differ, since a flatter band nearby can outweigh that state.", "The rest of the states lies in shells that aren't named, such as most elements' outer s, or in no orbital, as between the atoms. Most metals' empty p shells aren't projected on, so their neighbours' counts and shares take in part of that weight.", "These states are calculated without spin–orbit coupling, which would split Bi 6p and Br 4p.", "The remaining notes are on the crystal's structure and ground state.", "With spin–orbit coupling a gap in r²SCAN is usually too narrow, so it needn't be nearer the real one than the gap without."], "values": {"filled_shells": {"Bi 6s": {"electrons_per_atom": 1.7, "centre_eV": -8.24, "lower_mark_eV": -10.0, "upper_mark_eV": -1.0}, "Bi 6p": {"electrons_per_atom": 1.4, "centre_eV": -3.21, "lower_mark_eV": -4.6, "upper_mark_eV": -1.2}, "O 2p": {"electrons_per_atom": 5.0, "centre_eV": -2.33, "lower_mark_eV": -5.5, "upper_mark_eV": -0.7}, "Br 4p": {"electrons_per_atom": 5.6, "centre_eV": -1.35, "lower_mark_eV": -3.0, "upper_mark_eV": -0.6}}, "shares_within_0.3_eV_of_the_valence_band_top_percent": {"O 2p": 45, "Br 4p": 32, "Bi 6s": 15, "Bi 6p": 6, "the rest": 2}, "shares_within_0.3_eV_of_the_conduction_band_bottom_percent": {"Bi 6p": 74, "O 2p": 4, "Br 4p": 4, "Bi 6s": 4, "the rest": 15}, "shares_of_the_highest_filled_state_percent": {"O 2p": 40, "Br 4p": 36, "Bi 6s": 17, "Bi 6p": 6, "the rest": 1}, "shares_of_the_lowest_empty_state_percent": {"Bi 6p": 75, "Bi 6s": 5, "O 2p": 4, "Br 4p": 1, "the rest": 14}}, "structure": {"cell": {"a": 5.561, "b": 5.571, "c": 12.694}, "sites": [["Na", "2a", 0, 0, 0], ["Bi", "2a", 0, 0, 0.3173], ["Bi", "2b", 0.5, 0, 0.4933], ["Bi", "2b", 0.5, 0, 0.818], ["O", "8f", 0.2579, 0.2414, 0.4026], ["Br", "2a", 0, 0, 0.6578], ["Br", "2b", 0.5, 0, 0.1485]], "relaxed_in": "r²SCAN", "starting_structure": "a calculated one from the Materials Project"}, "ground_state": {"method": "r²SCAN", "program": "our DFT code", "energy_above_hull_meV_per_atom": 0, "magnetic_order": "none"}, "notes_on_the_results": {"notes": ["The remaining notes are on the crystal's structure and ground state.", "Without spin–orbit coupling, a wide gap in r²SCAN of an oxide of Bi is typically within about 10% of the measured edge of absorption."]}, "run_times": {"this_property": ["Our DFT code, r²SCAN single point with density of states (10 atoms, 5×5×5 k-mesh, 1,210-point k-mesh for the density of states): 44 s on 16 vCPUs (Intel Xeon)."]}}